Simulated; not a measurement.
{"series": "added O (1/12 for each (1×1) cell), on bare close-packed faces of the class: metal", "what_changes": "the material, and with it the slab's cell and thickness", "about": "These values are gathered from the members' own records, and the series may have further members that aren't given here. A pair of members is compared in the methods that have both. The methods disagree on it if two put it in opposite orders, each by more than any stated margin, and it's otherwise too close to tell if one is within that margin. Signs are counted likewise. A percentage is null where the mean size is within the margin. Agreement between methods doesn't show that they're right.", "quantities": [{"quantity": "the mean energy of 1/2 O₂(g) → O(surface), in eV"}, {"quantity": "the change of the work function, in eV", "methods_and_checks": [{"for": ["bare Ag(111), at 1.2 per nm²", "bare Al(111), at 1.2 per nm²", "bare Au(111), at 1.1 per nm²", "bare Cu(111), at 1.5 per nm²", "bare Ir(111), at 1.3 per nm²", "bare Pd(111), at 1.3 per nm²", "bare Pt(111), at 1.2 per nm²", "bare Rh(111), at 1.3 per nm²", "bare Ru(0001), at 1.3 per nm²"], "about": "r²SCAN+rVV10, on the lowest structures that a search on learned potentials and DFT's relaxations found. A mean or a change counts from the starting surface. RPBE and rev-vdW-DF2 are single points on the r²SCAN+rVV10 structures and lattice, and of those only rev-vdW-DF2 has dispersion. The cell keeps the untreated lattice, so a modified layer can be strained. Energies have no zero-point, thermal or spin–orbit terms, and none is a barrier. Against measurements, r²SCAN+rVV10 overbound atoms on metals by a mean 12% of their bonds (28% for halogens), where RPBE erred by 5%, and its shifts of levels were off by 38%. Both missed our marks."}, {"for": ["bare Co(0001), at 1.6 per nm²", "bare Ni(111), at 1.6 per nm²"], "about": "r²SCAN+rVV10, on the lowest structures that a search on learned potentials and DFT's relaxations found. A mean or a change counts from the starting surface. The cell keeps the untreated lattice, so a modified layer can be strained. Energies have no zero-point, thermal or spin–orbit terms, and none is a barrier. Against measurements, r²SCAN+rVV10 overbound atoms on metals by a mean 12% of their bonds (28% for halogens), where RPBE erred by 5%, and its shifts of levels were off by 38%. Both missed our marks."}], "members": [{"member": "bare Ag(111), at 1.2 per nm²", "r²SCAN+rVV10": 0.38, "RPBE": 0.37, "rev-vdW-DF2": 0.37}, {"member": "bare Al(111), at 1.2 per nm²", "r²SCAN+rVV10": -0.04, "RPBE": -0.04, "rev-vdW-DF2": -0.03}, {"member": "bare Au(111), at 1.1 per nm²", "r²SCAN+rVV10": 0.21, "RPBE": 0.19, "rev-vdW-DF2": 0.19}, {"member": "bare Co(0001), at 1.6 per nm²", "note": "Its own record lists a doubt.", "r²SCAN+rVV10": 0.13, "RPBE": 0.16, "rev-vdW-DF2": 0.18}, {"member": "bare Cu(111), at 1.5 per nm²", "r²SCAN+rVV10": 0.29, "RPBE": 0.28, "rev-vdW-DF2": 0.3}, {"member": "bare Ir(111), at 1.3 per nm²", "r²SCAN+rVV10": 0.09, "RPBE": 0.07, "rev-vdW-DF2": 0.07}, {"member": "bare Ni(111), at 1.6 per nm²", "note": "Its own record lists a doubt.", "r²SCAN+rVV10": 0.29, "RPBE": 0.21, "rev-vdW-DF2": 0.21}, {"member": "bare Pd(111), at 1.3 per nm²", "note": "Its own record lists a doubt.", "r²SCAN+rVV10": 0.19, "RPBE": 0.15, "rev-vdW-DF2": 0.15}, {"member": "bare Pt(111), at 1.2 per nm²", "note": "Its own record lists a doubt.", "r²SCAN+rVV10": 0.07, "RPBE": 0.04, "rev-vdW-DF2": 0.04}, {"member": "bare Rh(111), at 1.3 per nm²", "note": "Its own record lists a doubt.", "r²SCAN+rVV10": 0.18, "RPBE": 0.15, "rev-vdW-DF2": 0.15}, {"member": "bare Ru(0001), at 1.3 per nm²", "r²SCAN+rVV10": 0.08, "RPBE": 0.07, "rev-vdW-DF2": 0.07}], "agreement": {"margin": 0.03, "RPBE against r²SCAN+rVV10": {"on_each_member's_sign": {"agree": 11, "disagree": 0}, "on_each_pair's_order": {"agree": 44, "disagree": 0, "too_close_to_tell": 11}, "mean_difference": -0.02, "mean_absolute_difference_as_percent_of_the_mean_size": 14.4, "mean_absolute_difference_in_changes_between_members_as_percent_of_their_mean_size": 21.0}, "rev-vdW-DF2 against r²SCAN+rVV10": {"on_each_member's_sign": {"agree": 10, "disagree": 0, "too_close_to_tell": 1}, "on_each_pair's_order": {"agree": 43, "disagree": 0, "too_close_to_tell": 12}, "mean_difference": -0.0155, "mean_absolute_difference_as_percent_of_the_mean_size": 15.9, "mean_absolute_difference_in_changes_between_members_as_percent_of_their_mean_size": 26.1}}}]}